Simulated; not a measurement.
{"formula": "TaFe3", "space_group": "R3m", "property": "Bader charges", "method": {"name": "r²SCAN, with Bader's analysis of the density", "program": "our DFT code", "known_error": "In our tests on over 100 crystals, our DFT code's and VASP's mean charges of an element differed by 0.01 e in the median, and by about 0.3 e at most, in perchlorates, where our DFT code's match a calculation with all the electrons."}, "notes": ["Sites are numbered by element in the order of the structure's list, and are given only where an element's atoms differ by 0.05 e or more.", "A Bader charge is not an oxidation state: in a salt it's usually smaller, and in an alloy it also counts how the atoms share the space.", "Our own script averages the atoms' charges, and gives any maximum of the density on a bond between two like atoms of a non-metal or metalloid to those atoms.", "Electrons between the atoms, as in an electride, count as an atom's unless the density has a maximum there.", "The values leave out spin–orbit coupling.", "The remaining notes are on the crystal's structure and ground state.", "r²SCAN puts the magnetic metals Cr, Fe and Co too low in energy beside many of their compounds, so one that has been made can seem unstable, most of all where that element is among its competing phases.", "r²SCAN can give a metal moments that are too large, or that the real one lacks, and can choose the wrong order."], "structure": {"cell": {"a": 4.806, "c": 23.603}, "sites": [["Ta", "3a", 0, 0, 0], ["Ta", "3a", 0, 0, 0.1262], ["Ta", "3a", 0, 0, 0.5061], ["Fe", "3a", 0, 0, 0.3149], ["Fe", "3a", 0, 0, 0.6279], ["Fe", "3a", 0, 0, 0.815], ["Fe", "9b", 0.1667, 0.8333, 0.3978], ["Fe", "9b", 0.167, 0.833, 0.899]], "relaxed_in": "r²SCAN", "starting_structure": "a guess, made by putting other elements into another crystal's structure, and relaxing or resizing it with learned potentials"}, "values": {"mean_charges_e": {"Ta": 0.92, "Fe": -0.31}, "charges_of_unlike_sites_e": {"Ta1": 0.98, "Ta2": 0.87, "Ta3": 0.9, "Fe1": -0.32, "Fe2": 0.16, "Fe3": -0.43, "Fe4": -0.38, "Fe5": -0.34}, "mean_basin_volumes_Å3": {"Ta": 15.1, "Fe": 12.5}}, "ground_state": {"method": "r²SCAN", "program": "our DFT code", "energy_above_hull_meV_per_atom": 1, "magnetic_order": "ferrimagnetic"}, "run_times": {"this_property": ["Our DFT code, r²SCAN single point with Bader charges (12 atoms, 784 k-points, spin-polarised): 73 s on 16 vCPUs (AMD EPYC)."]}}